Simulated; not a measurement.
{"formula": "C15H17BrN2O4", "space_group": "P2_1", "property": "band gap", "method": {"name": "HSE06, without phonons or spin–orbit coupling, but for the values that name the coupling", "program": "dft", "known_error": "In our tests on crystals of molecules or rare-gas atoms, HSE06's gap was 2 to 4.6 eV narrower than our G₀W₀'s and 3.8 narrower than one measured band gap, though 0.3 above one edge of absorption."}, "notes": ["Coordinates of k are in the reciprocal axes of the conventional cell."], "values": {"band_gap_eV": 5.56, "gap_type": "indirect", "valence_top_at": "zone-boundary point k = (0, 0, 0.5)", "conduction_bottom_at": "zone-boundary point k = (0.5, 0, 0)", "least_direct_gap_eV": 5.59, "least_direct_gap_at": "zone-boundary point k = (0.5, 0, −0.5)", "band_gap_with_spin_orbit_eV": 5.56}, "structure": {"cell": {"a": 6.506, "b": 8.996, "c": 13.452, "beta": 106.17}, "sites": [["C", "2a", 0.0137, 0, 0.0294], ["C", "2a", 0.0721, 0.589, 0.8102], ["C", "2a", 0.0507, 0.9026, 0.4822], ["C", "2a", 0.0625, 0.0925, 0.1158], ["C", "2a", 0.1423, 0.9984, 0.9623], ["C", "2a", 0.1973, 0.0253, 0.5361], ["C", "2a", 0.2238, 0.7652, 0.7199], ["C", "2a", 0.2405, 0.186, 0.1337], ["C", "2a", 0.2244, 0.7528, 0.235], ["C", "2a", 0.3202, 0.0912, 0.9808], ["C", "2a", 0.2984, 0.6059, 0.2862], ["C", "2a", 0.3505, 0.9762, 0.6393], ["C", "2a", 0.3682, 0.1855, 0.0663], ["C", "2a", 0.3951, 0.223, 0.7296], ["C", "2a", 0.425, 0.8272, 0.221], ["H", "2a", 0.0062, 0.0282, 0.2605], ["H", "2a", 0.0515, 0.4408, 0.5919], ["H", "2a", 0.0541, 0.37, 0.4705], ["H", "2a", 0.1249, 0.4275, 0.9853], ["H", "2a", 0.1024, 0.9253, 0.8957], ["H", "2a", 0.1077, 0.1229, 0.5474], ["H", "2a", 0.1136, 0.9761, 0.7192], ["H", "2a", 0.1421, 0.8057, 0.47], ["H", "2a", 0.0984, 0.7336, 0.1634], ["H", "2a", 0.151, 0.8141, 0.2861], ["H", "2a", 0.2279, 0.5376, 0.8446], ["H", "2a", 0.278, 0.2586, 0.2008], ["H", "2a", 0.4202, 0.0903, 0.9283], ["H", "2a", 0.4612, 0.8922, 0.626], ["H", "2a", 0.4205, 0.8434, 0.1398], ["H", "2a", 0.4602, 0.9357, 0.2585], ["H", "2a", 0.5058, 0.2589, 0.0803], ["O", "2a", 0.0994, 0.7405, 0.7832], ["O", "2a", 0.2064, 0.2365, 0.7232], ["O", "2a", 0.1917, 0.5056, 0.3063], ["O", "2a", 0.3137, 0.6687, 0.6843], ["N", "2a", 0.236, 0.9146, 0.7069], ["N", "2a", 0.4803, 0.1007, 0.6916], ["Br", "2a", 0.3744, 0.0963, 0.447]], "relaxed_in": "r²SCAN+rVV10", "starting_structure": "a measured one from the Crystallography Open Database"}, "ground_state": {"method": "r²SCAN+rVV10", "program": "dft", "energy_above_hull_meV_per_atom": 196, "band_gap_eV": 4.6, "magnetic_order": "none"}, "notes_on_the_results": {"notes": ["Spin–orbit coupling doesn't change the gap in r²SCAN on this structure, and so is taken not to change HSE06's.", "The remaining notes are on the crystal's structure and ground state.", "Its volume ends 6% smaller than in the measured structure from which it began. The calculation leaves out thermal and zero-point expansion."]}, "run_times": {"this_property": ["HSE06 single point with band energies (78 atoms, 12 k-points, bands at 6 k-points): 56 s on 32 vCPUs (Intel Xeon).", "r²SCAN single point, 2 runs (78 atoms): 15 s (16 k-points) and 30 s (60 k-points) on 16 vCPUs (Intel Xeon).", "r²SCAN single point with band energies, 3 runs (78 atoms, 16 k-points): from 26 s (bands at 10 k-points) to 67 s (bands at 63 k-points) on 16 vCPUs (Intel Xeon), summing to 2.5 min.", "r²SCAN+SOC single point with band energies (78 atoms, 16 k-points, with a search for the band edges over many further k-points): 5.2 min on 16 vCPUs (Intel Xeon).", "Together these used 2.7 vCPU-hours.", "Of these, the runs added for a study of the band edges with spin–orbit coupling (methods run: r²SCAN, r²SCAN+SOC) used 2.2 vCPU-hours.", "A calculation may also rest on runs that weren't added for it."]}}